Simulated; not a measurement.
{"formula": "Co2Rh", "space_group": "Cm", "property": "magnetocrystalline anisotropy and orbital moments", "method": {"name": "r²SCAN with spin–orbit coupling, in the projected form, by second variation, summed by tetrahedra, without the spins' canting", "program": "dft", "known_error": "On 20 ferromagnetic metals in our tests, given their measured structures and orders, it had the measured easy direction for 16 and the anisotropy constant within a factor of two for 10, but another order can reverse its sign. r²SCAN has no unique form for spins that can tilt. On 60 random magnets with small cells, in the DFT code but with smearing, older PAW data and coarser k-meshes, the spin–orbit part in its multicollinear form, which we trust less, differed from the projected form's by a median of 21%, and had the other sign for 6."}, "notes": ["The anisotropy field is 2K/M, the magnetic hardness is √(K/μ₀M²), and the bound on the energy product is for a coercivity as large as that field.", "The anisotropy is for 0 K, and includes the dipolar energy. We haven't tested the orbital moments against measurements.", "An element's sites are numbered as they come in the structure.", "The remaining notes are on the crystal's structure and ground state.", "r²SCAN puts the magnetic metals Cr, Fe and Co too low in energy beside many of their compounds, so one that has been made can seem unstable, most of all where that element is among its competing phases.", "r²SCAN can give a metal moments that are too large, or that the real one lacks, and can choose the wrong order."], "caution": "The crystal's structure or ground state is in some doubt; see the notes after the results.", "structure": {"cell": {"a": 9.365, "b": 2.624, "c": 6.055, "beta": 104.64}, "sites": [["Co", "2a", 0, 0, 0], ["Co", "2a", 0.0579, 0, 0.6084], ["Co", "2a", 0.3402, 0, 0.6707], ["Co", "2a", 0.6684, 0, 0.3469], ["Rh", "2a", 0.3914, 0, 0.2826], ["Rh", "2a", 0.717, 0, 0.9355]], "relaxed_in": "r²SCAN", "starting_structure": "a calculated one from the Alexandria database"}, "values": {"anisotropy_constant_MJ_per_m3": 0.59, "anisotropy_energy_meV_per_magnetic_atom": 0.066, "easy_axis": "a", "direction_is_clear_of_the_k_point_error": true, "anisotropy_field_T": 0.99, "magnetic_hardness_parameter": 0.57, "bound_on_the_energy_product_kJ_per_m3": 443, "spin_magnetisation_T": 1.49, "orbital_moments_μB": {"spins along a": {"Co1": 0.106, "Co2": 0.092, "Co3": 0.099, "Co4": 0.103, "Rh1": 0.047, "Rh2": 0.046}, "spins along b": {"Co1": 0.095, "Co2": 0.09, "Co3": 0.095, "Co4": 0.091, "Rh1": 0.051, "Rh2": 0.052}}}, "ground_state": {"method": "r²SCAN", "program": "dft", "energy_above_hull_meV_per_atom": 48, "magnetic_order": "ferromagnetic"}, "notes_on_the_results": {"notes": ["Spin–orbit coupling is added to the collinear state by second variation. In r²SCAN the spin moments within atomic spheres are Co1 2.09, Co2 2.03, Co3 2.08, Co4 2.10, Rh1 0.78, Rh2 0.77 μB. The magnetic atoms are taken to be those of Co1, Co2, Co3 and Co4.", "The easiest direction is a. Spins along b cost 0.066 meV per magnetic atom more, and along [0.16 0 1], the hardest, 0.068. The barrier between the first two is K = 0.59 MJ/m³, to within about 0.08 from the k-points and how they are summed.", "In meV per magnetic atom, the energy along b less that along a is made of +0.074 from spin–orbit coupling in second variation with smearing, −0.004 from removing the smearing and −0.005 from the dipolar fields between the atoms (without a sample's shape). Half the change in each element's spin–orbit energy is Co +0.006, Rh +0.064. That splits what two elements cause together equally between them, and would add up to the first part if second order were exact.", "Orbital moments are means over a site's atoms, projected on orthogonalised (Löwdin) atomic orbitals, in second variation, and positive where parallel to the atom's spin.", "The dipolar part is summed over the spin density of the run without spin–orbit coupling. It leaves out each atom's field on itself, taking an atom to be all the points that lie nearest to it. With touching spheres as the atoms, it would be −0.004 meV per magnetic atom, in place of −0.005.", "In its projected form, r²SCAN sees the spin density only along the direction that is being tested, so a tilt of the spins away from that direction has no exchange field. Symmetry lets the spins cant when they lie along some of these directions. The projected form leaves out the energy of that canting, which can exceed the whole anisotropy, and reverse its sign.", "The finest k-mesh has 12,960 points. The directions' energies are summed on it by tetrahedra, which have no smearing but converge more slowly with the k-mesh. The density, the spin and orbital moments and the elements' shares have a Gaussian smearing of 0.1 eV. The PAW data and the cutoff, of 561 eV, are the defaults of the DFT code.", "The remaining notes are on the crystal's structure and ground state.", "Another structure of this formula, one from Alexandria in space group C2/m, lies 38 meV per atom below the crystal.", "The ground state leaves out spin–orbit coupling, which is strong on Rh, and can change or remove the moments, and with them the order and any gap."]}, "run_times": {"this_property": ["r²SCAN single point (6 atoms, 480 k-points, spin-polarised): 27 s on 8 vCPUs (Intel Xeon).", "NumPy and SciPy, dipolar sum over the spin density: 2 s on 8 vCPUs (Intel Xeon).", "r²SCAN single point with force-theorem magnetic anisotropy, continued from the converged state, 2 runs (6 atoms, 480 k-points, spin-polarised): 4.2 min (3,840-point k-mesh for the non-self-consistent bands) and 10 min (12,960-point k-mesh for the non-self-consistent bands) on 8 vCPUs (Intel Xeon).", "Together these used 2.0 vCPU-hours."]}}